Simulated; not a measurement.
{"formula": "RbHg5Br11", "space_group": "C2/m", "property": "effective masses", "method": {"name": "r²SCAN+rVV10 without spin–orbit coupling or phonons, as the bare bands' conductivity masses, averaged over each edge's carriers at 300 K", "program": "The DFT code and BoltzTraP2 26.3.1", "known_error": "We have no test on bands as narrow as its holes', whose masses depend strongly on the functional, and whose real carriers often hop as small polarons, while in our tests the electrons' masses of 12 semiconductors were 8% off HSE06's."}, "notes": ["A carrier's mass is the harmonic mean over directions.", "The distance to the next band is the least at one k-point, among the states within 0.1 eV of the edge.", "Spin–orbit coupling on its heavy atoms can change the masses markedly.", "Coordinates of k are in the reciprocal axes of the conventional cell.", "The remaining notes are on the crystal's structure and ground state.", "The gap of a halide in r²SCAN+rVV10 is typically 25 to 35% too narrow, by our tests."], "values": {"electron_mass_mₑ": 0.37, "electron_masses_by_direction_mₑ": {"at 4° from the normal to the ab plane": 0.22, "along b": 0.53, "at 4° from a": 0.63}, "electron_mass_within_layers_mₑ": 0.32, "electron_density_of_states_mass_mₑ": 0.41, "effective_density_of_conduction_states_at_300_K_per_cm3": 6.5e+18, "conduction_bottom_at": "Γ", "distance_to_the_next_conduction_band_eV": 0.92, "hole_mass_mₑ": 4.1, "hole_masses_by_direction_mₑ": {"along b": 2.3, "at 2° from a": 4.2, "at 2° from the normal to the ab plane": 18}, "hole_mass_within_layers_mₑ": 6.8, "hole_density_of_states_mass_mₑ": 7.2, "effective_density_of_valence_states_at_300_K_per_cm3": 4.8e+20, "valence_top_at": "zone-boundary point k = (1, 0, −0.5)", "distance_to_the_next_valence_band_eV": 0.0}, "structure": {"cell": {"a": 12.069, "b": 14.843, "c": 6.799, "beta": 118.24}, "sites": [["Rb", "2a", 0, 0, 0], ["Hg", "2b", 0, 0.5, 0], ["Hg", "8j", 0.1855, 0.1668, 0.6836], ["Br", "2c", 0, 0, 0.5], ["Br", "4i", 0.3526, 0, 0.5971], ["Br", "8j", 0.0757, 0.2214, 0.2935], ["Br", "8j", 0.2037, 0.3768, 0.9198]], "relaxed_in": "r²SCAN+rVV10", "starting_structure": "a calculated one from the Alexandria database"}, "ground_state": {"method": "r²SCAN+rVV10", "program": "dft", "energy_above_hull_meV_per_atom": 1, "magnetic_order": "none"}, "run_times": {"this_property": ["r²SCAN+rVV10 single point with band energies, 6 runs (17 atoms, 24 k-points): from 19 s (bands at 33 k-points) to 1.7 min (bands at 320 k-points) on 16 vCPUs (Intel Xeon), summing to 4.0 min.", "BoltzTraP2, band interpolation and Boltzmann transport (17 atoms, 10 bands, 736 irreducible k-points): 16 s on 4 vCPUs (AMD EPYC).", "Together these used 66 vCPU-minutes."]}}